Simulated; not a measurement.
{"formula": "AgCd2GaS4", "space_group": "Pmn2_1", "property": "relaxed structure and ground state", "method": {"name": "PBEsol", "program": "dft", "in_general": "The crystal is relaxed with density functional theory in a plane-wave PAW code, using PBEsol, a GGA functional, with spin. DFT starts from a learned potential's guess (PET-MAD or PET-OMat) where that lies near the starting structure, and from the starting structure too where the guess goes far. A few collinear magnetic orders are tried wherever a moment survives, and the relaxation keeps the starting symmetry unless such an order lowers it. All this is at 0 K, for perfectly ordered crystals, without zero-point energy, spin–orbit coupling, a Hubbard U or long-range dispersion forces."}, "values": {"volume_Å3_per_atom": 22.81, "density_g_per_cm3": 4.83, "formation_energy_eV_per_atom": -0.578, "band_gap_eV": 1.02, "least_direct_gap_eV": 1.02, "magnetic_order": "none"}, "structure": {"cell": {"a": 8.065, "b": 6.882, "c": 6.575}, "sites": [["Ag", "2a", 0, 0.158, 0], ["Cd", "4b", 0.2472, 0.3251, 0.4962], ["Ga", "2a", 0, 0.8236, 0.5007], ["S", "2a", 0, 0.1357, 0.6193], ["S", "2a", 0, 0.824, 0.1534], ["S", "4b", 0.2365, 0.6751, 0.6128]], "relaxed_in": "PBEsol", "starting_structure": "a measured one from the Crystallography Open Database", "before_relaxation": {"space_group": "Pmn2_1", "cell": {"a": 8.139, "b": 6.939, "c": 6.601}, "sites": [["Ag", "2a", 0, 0.161, 0], ["Cd", "4b", 0.2477, 0.3264, 0.4972], ["Ga", "2a", 0, 0.8257, 0.5002], ["S", "2a", 0, 0.1394, 0.6132], ["S", "2a", 0, 0.8222, 0.1461], ["S", "4b", 0.2357, 0.6725, 0.6132]]}}, "measured": ["Measured at an unlisted temperature: a = 8.139 Å, b = 6.939 Å and c = 6.601 Å (Pervukhina et al., Acta Crystallographica E, 2005; COD 2205826). The relaxed volume is 2.1% smaller. In the measured cell, the relaxed fractional coordinates put every atom within 0.05 Å of its measured place."], "notes_on_the_results": {"notes": ["Relaxed AgCd₂GaS₄: space group Pmn2_1, 16 atoms in the primitive cell, 22.81 Å³ per atom, 4.83 g/cm³", "Neighbours: Ag has 4 S (2 at 2.51 and 2 at 2.53 Å) [AgS₄ tetrahedron, angles 107 to 114°]. Cd has 4 S (1 at 2.51, 2 at 2.52 and 1 at 2.53 Å) [CdS₄ tetrahedron]. Ga has 4 S (1 at 2.28 and 3 at 2.29 Å) [GaS₄ tetrahedron]. S1 has 1 Ga at 2.29 Å, 1 Ag at 2.51 Å and 2 Cd at 2.52 Å. S2 has 1 Ga at 2.28 Å, 2 Cd at 2.51 Å and 1 Ag at 2.51 Å. S3 has 1 Ga at 2.29 Å, 2 Cd at 2.52 and 2.53 Å and 1 Ag at 2.53 Å. The shortest Ag–Cd distance is 3.90 Å, Cd–Ga 3.97 Å and Cd–Cd 3.99 Å.", "Formation energy: −0.578 eV per atom, from fcc Ag (space group Fm-3m), hcp Cd (space group P6_3/mmc), α-Ga (space group Cmce) and orthorhombic S₈ (space group Fddd).", "Magnetism: no moments survive from a start with parallel spins.", "Band gap (PBEsol): 1.02 eV, direct, at Γ."]}, "run_times": {"this_calculation": ["PBEsol single point, 2 runs (16 atoms): 28 s (36 k-points, spin-polarised) and 41 s (120 k-points) on 4 vCPUs (Intel Xeon).", "PBEsol relaxation (16 atoms, 36 k-points, 5 steps): 34 s on 4 vCPUs (Intel Xeon).", "PBEsol single point with band energies (16 atoms, 36 k-points, bands at 66 k-points): 12 s on 16 vCPUs (AMD EPYC).", "PBEsol single point with band energies (16 atoms, 36 k-points, bands at 4 k-points): 20 s on 4 vCPUs (AMD EPYC).", "Together these used 11 vCPU-minutes."]}}